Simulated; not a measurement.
{"formula": "Ca2Al2Hf2O9", "space_group": "Pbcn", "property": "point defect", "of": {"defect": "Al on Hf's site"}, "method": {"name": "HSE06 supercell at one k-point, with the atoms held where r²SCAN left them after a search in PBEsol, and corrected for its size", "program": "VASP 6.6.1, with our DFT code for the band gap and the permittivities, and pydefect 0.10.1 for the correction", "known_error": "This sort of defect wasn't checked systematically, but donors' levels deeper than 0.1 eV were 0.3 eV from measured ones on average, and anion vacancies' 0.5 eV; it binds localised holes less deeply than our study in r²SCAN, by up to 2 eV in the widest gaps."}, "notes": ["Charges from +3 to −1 were calculated, in a supercell of 120 atoms whose images lie 10.6 Å apart. There, at one mean-value k-point, away from Γ, VASP relaxed 17 defect structures with PBEsol, and then, with r²SCAN, the best at each charge that the defect held. A relaxation stops, often at its first step in the second functional, once it is predicted to gain under 4 meV more in the first or 8 meV in the second, and that gain is counted. One that runs out of steps may have up to 50 meV left. The size correction (after Kumagai and Oba) uses a static permittivity of 10.1 to 13.8 by axis.", "VASP then ran HSE06 on four of the defect's structures and on the perfect cell, with the atoms held. Those are the states that were stable in r²SCAN or might become so, and the hybrid hasn't tested any other charge. The valence-band top is the perfect cell's highest level, moved by r²SCAN's step from its k-point to the true top, and the gap of 6.8 eV is HSE06's by our DFT code. These values leave out spin–orbit coupling, which hardly changes the ground state's gap.", "This Al has no valence electron left to give once the defect's charge is −1, so at +1 the further holes are on the host's atoms. Only the nearest neighbours are listed, so longer bonds may be left out.", "The remaining notes are on the crystal's structure and ground state.", "The gap in r²SCAN is typically 20 to 30% too narrow, by our tests."], "caution": "Some of these results are doubtful; see the notes after them.", "values": {"host_band_gap_eV": 6.84, "stable_charges": null, "transition_levels": [{"charges": "+2/+1", "above_valence_band_eV": null, "below_conduction_band_eV": null}, {"charges": "+1/-1", "above_valence_band_eV": null, "below_conduction_band_eV": null}]}, "structure": {"cell": {"a": 9.074, "b": 5.53, "c": 14.904}, "sites": [["Ca", "8d", 0.0643, 0.1392, 0.1442], ["Al", "8d", 0.1586, 0.3073, 0.528], ["Hf", "8d", 0.1537, 0.3587, 0.8326], ["O", "4c", 0, 0.4816, 0.25], ["O", "8d", 0.0125, 0.2318, 0.9266], ["O", "8d", 0.1636, 0.3108, 0.4095], ["O", "8d", 0.1645, 0.0309, 0.7724], ["O", "8d", 0.2279, 0.4227, 0.0723]], "relaxed_in": "r²SCAN", "starting_structure": "a guess, made by putting other elements into another crystal's structure, and relaxing or resizing it with learned potentials"}, "ground_state": {"method": "r²SCAN", "program": "our DFT code", "energy_above_hull_meV_per_atom": 0, "magnetic_order": "none"}, "notes_on_the_results": {"notes": ["The study in r²SCAN has these doubts. The closed shell at a charge of +1 came out unstable beside a stable open one, from whose structure it wasn't started. So a lower form or spin of it may have been missed, and its energy and levels aren't settled. By this method a hole also traps itself in the perfect crystal, by 0.85 eV, so no more than the rest of its depth binds it to the defect. The hybrid ran only on its structures, so a level beside a charge of +1 isn't settled here either.", "As the Fermi level rises through the gap, the defect's charge seems to go from +2 to +1, then −1. (+2/+1) isn't settled, and came out 0.60 eV above the valence-band top and 6.25 eV below the conduction-band bottom. (+1/−1) isn't settled, and came out 1.24 eV above the valence-band top and 5.60 eV below the conduction-band bottom. It takes more than one electron at once (negative U), and there the charge 0 lies 0.15 eV higher.", "Counting from the valence-band top, the study from r²SCAN's energies, in the same gap, has (+2/0) unsettled at 0.60 eV; (0/−1) at 1.74 eV. That study's energy at a charge of 0 isn't plain r²SCAN's, whose self-interaction tends to spread a carrier. The trapped hole's energy is taken from its orbital, as calculated in the same structure without that carrier. Not all of that study's levels are settled.", "At a charge of −1, it has 6 O at 1.88 to 2.19 Å, where Hf had 6 O at 2.02 to 2.22 Å. At a charge of +1, it has 5 O at 1.79 to 2.09 Å, where Hf had 6 O at 2.02 to 2.22 Å (of which 1 O is now 2.77 Å away), and lies 0.5 Å off the site, and one O atom has moved 1.2 Å off its site, and two O have formed a bond of 1.54 Å. At a charge of +2, with one unpaired electron and 80% of the atoms' spin on two O, it has 4 O at 1.75 to 1.82 Å, where Hf had 6 O at 2.02 to 2.22 Å (of which 2 O are now 2.29 to 2.74 Å away), and lies 0.6 Å off the site, and one O atom has moved 1.5 Å off its site, and two O have formed a bond of 1.43 Å.", "At a charge of +2, HSE06 leaves a force of 1.1 eV/Å, net of any in the perfect cell, on an atom, so that state might gain up to some tenths of an eV by relaxing. With self-interaction taken out, the study in r²SCAN traps a hole 1.74 eV from the valence-band top, at a charge of 0. Methods can differ by half an eV or more on such a carrier, even on one structure.", "HSE06 often makes so wide a gap too narrow, by a few tenths of an eV or, in the widest, by over 2 eV, so levels may lie further from one edge or both than is given, and one just inside the true gap may be missed."]}, "run_times": {"this_property": ["Our DFT code, HSE06 single point with band energies (60 atoms, 8 k-points, bands at 2 k-points): 2.5 min on 32 vCPUs (AMD EPYC).", "Our DFT code, r²SCAN single point with band energies (60 atoms, 30 k-points, bands at 4 k-points): 24 s on 16 vCPUs (Intel Xeon).", "Our DFT code, r²SCAN DFPT Γ-point phonons, permittivity and Born charges with their ground state (60 atoms, 12 k-points, further k-points of its own for the field's response): 6.5 min on 16 vCPUs (Intel Xeon).", "pydefect, finite-size charge corrections, 30 runs: 2 to 4 s each on 4 vCPUs, summing to 79 s.", "Its runs, timed or not, include those on the perfect crystal, and the semilocal search for the defect's structures."]}}